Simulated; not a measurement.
{"formula": "BiSCl", "space_group": "Pnma", "property": "relaxed structure and ground state", "method": {"name": "B3LYP", "program": "dft", "in_general": "The crystal is relaxed with density functional theory in a plane-wave PAW code, using B3LYP, a hybrid functional that was fitted to molecules, with a fifth of exact exchange, with spin. DFT starts from a learned potential's guess (PET-MAD or PET-OMat) where that lies near the starting structure, and from the starting structure too where the guess goes far. A few collinear magnetic orders are tried wherever a moment survives, and the relaxation keeps the starting symmetry unless such an order lowers it. All this is at 0 K, for perfectly ordered crystals, without zero-point energy, spin–orbit coupling, a Hubbard U or long-range dispersion forces. Here r²SCAN relaxes each crystal first and searches its magnetic orders. B3LYP then relaxes it again on a coarser k-mesh, and its energy is corrected to the usual mesh by the change that r²SCAN shows between the two. In HSE06, where we tested it, that leaves an error of about 2 meV per atom in an insulator, and up to 20 in a metal. Where both functionals give a crystal no moments and a gap of over 0.15 eV, and r²SCAN shows that the coarser mesh displaces its structure, that is corrected in the same way.", "caveats": ["Spin–orbit coupling, which is left out, may narrow this gap. In our tests on 266 insulators with bismuth, pooled over methods from PBE and r²SCAN to hybrids and G₀W₀, it took 0.45 eV off the gap in the median, and up to 1.7."]}, "caution": "Some of these results are doubtful; see the notes after them.", "values": {"volume_Å3_per_atom": 34.15, "density_g_per_cm3": 4.48, "formation_energy_eV_per_atom": -0.678, "band_gap_eV": 3.0, "least_direct_gap_eV": 3.0, "magnetic_order": "none"}, "structure": {"cell": {"a": 7.905, "b": 4.063, "c": 12.76}, "sites": [["Bi", "4c", 0.0683, 0.25, 0.1259], ["S", "4c", 0.3094, 0.25, 0.5009], ["Cl", "4c", 0.1207, 0.25, 0.7593]], "relaxed_in": "B3LYP", "starting_structure": "a measured one from the Crystallography Open Database", "before_relaxation": {"space_group": "Pnma", "cell": {"a": 7.751, "b": 3.995, "c": 9.992}, "sites": [["Bi", "4c", 0.1397, 0.25, 0.1323], ["S", "4c", 0.3214, 0.25, 0.4514], ["Cl", "4c", 0.0194, 0.25, 0.6927]]}}, "measured": ["The calculation began from the structure of COD 8103601 (Voutsas and Rentzeperis, Zeitschrift für Kristallographie 152, 109, 1980)."], "notes_on_the_results": {"notes": ["Relaxed BiSCl: space group Pnma, 12 atoms in the primitive cell, 34.15 Å³ per atom, 4.48 g/cm³", "Neighbours: Bi has 3 S (1 at 2.61 and 2 at 2.76 Å) and 2 Cl at 2.92 Å. S has 3 Bi (1 at 2.61 and 2 at 2.76 Å). Cl has 2 Bi at 2.92 Å (88° apart). The shortest Bi–Bi distance is 3.95 Å.", "The strongest bonds, judged by their lengths, form chains, and the shortest contact between those is Bi–Cl at 3.61 Å.", "Formation energy: −0.678 eV per atom, from rhombohedral Bi (space group R-3m), orthorhombic S₈ (space group Fddd) and Cl₂ molecules.", "Magnetism: no moments.", "r²SCAN had relaxed the crystal to 27.25 Å³ per atom.", "Band gap (B3LYP): 3.00 eV, direct, at Γ. Spin–orbit coupling, which is left out, may narrow this gap. In our tests on 266 insulators with bismuth, pooled over methods from PBE and r²SCAN to hybrids and G₀W₀, it took 0.45 eV off the gap in the median, and up to 1.7. On this structure r²SCAN's gap is 2.19 eV, and direct."], "on_the_method": {"caveats": ["Its layers, chains or molecules are all but unbound in this functional, so its volume probably depends on where the relaxation stopped."]}}, "run_times": {"this_calculation": ["r²SCAN single point, 3 runs (12 atoms): from 7 s (20 k-points) to 14 s (135 k-points) on 4 vCPUs (AMD EPYC), summing to 30 s.", "r²SCAN relaxation (12 atoms, 36 k-points, 9 steps): 16 s on 4 vCPUs (AMD EPYC).", "r²SCAN relaxation (12 atoms, 120 k-points, 2 steps): 18 s on 16 vCPUs (Intel Xeon).", "B3LYP relaxation, 2 runs (12 atoms, 20 k-points): 29 s (2 steps) and 64 s (12 steps) on 16 vCPUs.", "r²SCAN single point with band energies (12 atoms, 24 k-points, bands at 48 k-points): 11 s on 16 vCPUs (AMD EPYC).", "r²SCAN single point with band energies (12 atoms, 24 k-points, bands at 4 k-points): 7 s on 4 vCPUs (AMD EPYC).", "B3LYP single point (12 atoms, 30 k-points): 25 s on 16 vCPUs (Intel Xeon).", "Together these used 43 vCPU-minutes."]}}